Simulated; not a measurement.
{"formula": "MnZn", "space_group": "Pm-3m", "property": "surface energy and work function", "of": {"face": "(1 1 1)", "termination": "half a plane of Mn, with Zn at 0.88 Å beneath it as cut"}, "method": {"name": "r²SCAN on a slab", "program": "dft", "known_error": "In our r²SCAN tests on four faces of Fe and Ni, work functions were 0.25 to 1.0 eV too low, and Fe's mean surface energy matched measurement; other magnets' are untested."}, "notes": ["The slab was started in the crystal's magnetic order, and no other was tried at the face.", "The surface stress is rough: in our test on one face of a metal, it went from 0.8 to 1.9 N/m with the mesh and the thickness.", "The moments are sizes, for each element's outermost atoms, however deep those lie. Each is within a sphere whose radius is about 0.4 of its atom's shortest bond, so a change in that bond at the face changes the value by that alone.", "The cut leaves half of one plane on each side, and a face that ends in a whole plane can have very different values.", "The cut breaks 37.4 Mn–Zn (2.64 Å), 18.7 Mn–Mn (3.04 Å) and 18.7 Zn–Zn (3.04 Å) bonds per nm², for the two new faces together.", "The slab is bare and stoichiometric. A learned potential (PET-OMat) chose its cut and starting positions, from which r²SCAN relaxed it. A reconstruction may have been missed, and no other thickness was tried.", "The remaining notes are on the crystal's structure and ground state.", "r²SCAN can give a metal moments that are too large, or that the real one lacks, and can choose the wrong order.", "r²SCAN's large moments on Mn made several metals' volumes over 5% too large in our tests."], "structure": {"cell": {"a": 3.043}, "sites": [["Mn", "1a", 0, 0, 0], ["Zn", "1b", 0.5, 0.5, 0.5]], "relaxed_in": "r²SCAN", "starting_structure": "a measured one from the Crystallography Open Database", "slab": {"atoms": 24, "thickness_A": 10.5, "surface_cell": {"a": 4.3, "b": 7.46, "gamma": 90.0}}}, "values": {"surface_energy_J_per_m2": 1.65, "work_function_eV": 4.04, "tensile_surface_stress_averaged_over_directions_N_per_m": 1.1, "outer_atoms_move_out_from_slab_middle_A": {"Mn": -0.23}, "moment_within_spheres_of_topmost_atoms_μB": {"Mn": 4.14}, "their_moment_within_spheres_in_the_crystal_μB": {"Mn": 3.82}}, "ground_state": {"method": "r²SCAN", "program": "dft", "energy_above_hull_meV_per_atom": 0, "magnetic_order": "antiferromagnetic"}, "notes_on_the_results": {"notes": ["Another cut of this face gives 1.76 J/m², as the mean of its two sides.", "Another cut of this face gives 1.69 J/m²."]}, "run_times": {"this_property": ["The learned potential PET-OMat, first guess at the structure, which DFT may not use (4 atoms): 8 s on 4 vCPUs (AMD EPYC).", "The learned potential PET-OMat, screening and relaxations of candidate slabs, 3 runs (at most 96 atoms): from 24 s (1 face) to 87 s (7 faces) on 16 vCPUs (AMD EPYC), summing to 2.3 min.", "r²SCAN relaxation in a fixed cell, 2 runs (spin-polarised, cell with vacuum, 4 steps): 40 s (16 atoms, 81 k-points) and 55 s (20 atoms, 54 k-points) on 4 vCPUs (Intel Xeon).", "r²SCAN single point, 4 runs (spin-polarised): from 24 s (4 atoms, 3,718 k-points) to 83 s (20 atoms, 117 k-points, cell with vacuum) on 4 vCPUs (Intel Xeon 6975P-C), summing to 3.4 min.", "r²SCAN relaxation in a fixed cell, 3 runs (spin-polarised, cell with vacuum): from 14 s (12 atoms, 81 k-points, 4 steps) to 76 s (24 atoms, 45 k-points, 5 steps) on 16 vCPUs (AMD EPYC), summing to 2.3 min.", "r²SCAN single point, 4 runs (spin-polarised): from 17 s (12 atoms, 169 k-points, cell with vacuum) to 94 s (24 atoms, 104 k-points, cell with vacuum) on 16 vCPUs (AMD EPYC), summing to 3.4 min.", "r²SCAN single point (4 atoms, 3,211 k-points, spin-polarised): 29 s on 4 vCPUs (AMD EPYC).", "Together these used 2.5 vCPU-hours.", "These runs were for 5 cuts of its faces together."]}}